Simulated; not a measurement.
{"formula": "LaSc2Ir2", "space_group": "I4/mmm", "property": "electric field gradients and quadrupole couplings", "method": {"name": "r²SCAN", "program": "dft", "known_error": "These runs use's own PAW data, which differ from the ground state's."}, "notes": ["The gradients are for atoms at rest. Vzz is the tensor's principal value of largest size. A coupling is the size of eQVzz/h, for the isotope's tabulated quadrupole moment Q (Stone, IAEA, INDC(NDS)-0833, 2021).", "Spin–orbit coupling is left out, which can move the gradients at and beside Ir. In our tests it moved some heavy elements' by next to nothing, and Bi's in Bi₂Se₃ by over half."], "caution": "Some of these results are doubtful; see the notes after them.", "values": {"sites": {"La": {"Vzz_1e21_V_per_m2": 7.16, "asymmetry": 0.0, "isotope": "139La", "quadrupole_coupling_size_MHz": 35.6, "highest_NQR_line_MHz": 7.64}, "Sc": {"Vzz_1e21_V_per_m2": 1.26, "asymmetry": 0.0, "isotope": "45Sc", "quadrupole_coupling_size_MHz": 6.7, "highest_NQR_line_MHz": 1.44}, "Ir": {"Vzz_1e21_V_per_m2": -26.6, "asymmetry": 0.0, "Vzz_axis": "along c (towards a neighbouring Ir)", "isotope": "191Ir", "quadrupole_coupling_size_MHz": 526, "highest_NQR_line_MHz": 263}}}, "structure": {"cell": {"a": 4.312, "c": 11.84}, "sites": [["La", "2a", 0, 0, 0], ["Sc", "4d", 0, 0.5, 0.25], ["Ir", "4e", 0, 0, 0.3885]], "relaxed_in": "r²SCAN", "starting_structure": "a calculated one from the Alexandria database"}, "ground_state": {"method": "r²SCAN", "program": "dft", "energy_above_hull_meV_per_atom": 36, "magnetic_order": "none"}, "notes_on_the_results": {"notes": ["By Löwdin's projections in the DFT code, Ir's d orbitals hold 8.18 electrons, and dxy + dx²−y² − (dxz + dyz)/2 − dz² is +0.09, with z along the axis of Vzz. These counts move charge from anions to cations, so they compare only between sites with like neighbours, and to about 0.03 electron. A positive imbalance makes Vzz more positive, but uneven p orbitals, which aren't counted, often outweigh it.", "The gradient at Ir is less sure than the known error says.", "At La and Sc, a coarser mesh of k-points may change the gradient by up to a quarter, or by 0.04 × 10²¹ V/m² where it is small."]}, "run_times": {"this_property": ["r²SCAN single point with electric field gradients (5 atoms, 4,000 k-points): 68 s on 4 vCPUs (Intel Xeon).", "r²SCAN single point with electric field gradients on a coarser k-mesh as a check (5 atoms, 1,728 k-points): 32 s on 4 vCPUs (Intel Xeon).", "r²SCAN single point (5 atoms, 864 k-points): 16 s on 4 vCPUs (AMD EPYC).", "Together these used 7.7 vCPU-minutes."]}}